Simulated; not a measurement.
{"formula": "C6H18CoHgN4Sb2Se5", "space_group": "P-1", "property": "orbital make-up of the electronic states", "method": {"name": "r²SCAN+rVV10, with Löwdin's projections of the states", "program": "our DFT code", "known_error": "In our tests on 61 crystals, our DFT code and VASP agreed within 0.05 eV on a centre and 1 point on a share nine times in ten, but another choice of orbitals often changes a share by 10 to 60% of itself, and typically moves a centre by 0.1 eV, or by 0.3 for an early metal's d and 0.7 for a metal's p."}, "notes": ["Our DFT code projects the states on free atoms' orbitals, made orthogonal by Löwdin's method, and our own script averages over energy, so counts and shares are approximate.", "A shell's centre is the mean energy of the middle 80% of its filled states, over all its element's atoms, and its marks are the means around their 10% and 90% points. Its count includes its share of the bonds, so a formally empty shell has one too.", "Energies are from the valence-band top, and states are counted down to −12 eV, or −17 for Hg 5d and Sb 5s. A shell may have gaps between its marks, so its centre is a mean and needn't be a level. Weight in a distant band can pull a mark far out, and the centre too.", "The shares of the highest filled and the lowest empty state are means over any states that are degenerate with them. Those within 0.3 eV can differ, since a flatter band nearby can outweigh that state.", "The rest of the states lies in shells that aren't named, such as most elements' outer s, or in no orbital, as between the atoms. Most metals' empty p shells aren't projected on, so their neighbours' counts and shares take in part of that weight.", "These states are calculated without spin–orbit coupling, which would split Hg 5d, Sb 5p and Se 4p.", "The remaining notes are on the crystal's structure and ground state.", "Without a U, the gap in r²SCAN+rVV10 of a compound with moments on an open d shell can be several times too narrow.", "r²SCAN+rVV10 can choose the wrong magnetic order, or give one to a crystal that really has none."], "caution": "Some of these results are doubtful; see the notes after them.", "values": {"filled_shells": {"N 2p": {"electrons_per_atom": 3.9, "centre_eV": -6.47, "lower_mark_eV": -9.6, "upper_mark_eV": -2.4}, "H 1s": {"electrons_per_atom": 0.6, "centre_eV": -6.74, "lower_mark_eV": -10.5, "upper_mark_eV": -3.8}, "Hg 5d": {"electrons_per_atom": 10.0, "centre_eV": -6.51, "lower_mark_eV": -6.7, "upper_mark_eV": -5.7}, "Co 3d": {"electrons_per_atom": 7.3, "centre_eV": -2.25, "lower_mark_eV": -4.7, "upper_mark_eV": -0.6}, "Sb 5s": {"electrons_per_atom": 1.8, "centre_eV": -8.5, "lower_mark_eV": -13.4, "upper_mark_eV": -2.0}, "Sb 5p": {"electrons_per_atom": 2.3, "centre_eV": -3.05, "lower_mark_eV": -4.6, "upper_mark_eV": -1.2}, "C 2p": {"electrons_per_atom": 2.8, "centre_eV": -6.55, "lower_mark_eV": -9.6, "upper_mark_eV": -4.2}, "Se 4p": {"electrons_per_atom": 4.7, "centre_eV": -2.04, "lower_mark_eV": -5.0, "upper_mark_eV": -0.5}}, "shares_within_0.3_eV_of_the_valence_band_top_percent": {"Se 4p": 62, "Co 3d": 12, "Sb 5s": 8, "N 2p": 7, "Sb 5p": 5, "H 1s": 1, "C 2p": 1, "Hg 5d": 1, "the rest": 3}, "shares_within_0.3_eV_of_the_conduction_band_bottom_percent": {"Co 3d": 53, "Sb 5p": 15, "Se 4p": 12, "N 2p": 4, "H 1s": 2, "Sb 5s": 1, "the rest": 12}, "shares_of_the_highest_filled_state_percent": {"Se 4p": 77, "Sb 5s": 10, "Sb 5p": 6, "Co 3d": 3, "Hg 5d": 1, "the rest": 2}, "shares_of_the_lowest_empty_state_percent": {"Co 3d": 47, "Sb 5p": 17, "Se 4p": 13, "N 2p": 4, "Sb 5s": 3, "H 1s": 2, "C 2p": 1, "the rest": 12}}, "structure": {"cell": {"a": 7.467, "b": 10.552, "c": 12.591, "alpha": 69.29, "beta": 79.85, "gamma": 88.17}, "sites": [["N", "2i", 0.0136, 0.2607, 0.275], ["N", "2i", 0.1674, 0.961, 0.2373], ["N", "2i", 0.2133, 0.2252, 0.08], ["N", "2i", 0.4772, 0.2267, 0.209], ["H", "2i", -0.0052, 0.1143, 0.0689], ["H", "2i", 0.0373, 0.3655, 0.9848], ["H", "2i", 0.0312, 0.9353, 0.2649], ["H", "2i", 0.0589, 0.3457, 0.2852], ["H", "2i", 0.0838, 0.7842, 0.654], ["H", "2i", 0.1541, 0.6125, 0.8378], ["H", "2i", 0.1462, 0.7846, 0.8275], ["H", "2i", 0.1648, 0.4267, 0.064], ["H", "2i", 0.1567, 0.9017, 0.0931], ["H", "2i", 0.1799, 0.1412, 0.9535], ["H", "2i", 0.2358, 0.8805, 0.2823], ["H", "2i", 0.362, 0.9805, 0.0917], ["H", "2i", 0.3633, 0.6465, 0.9505], ["H", "2i", 0.4018, 0.3456, 0.9326], ["H", "2i", 0.4313, 0.4192, 0.0989], ["H", "2i", 0.435, 0.8506, 0.7888], ["H", "2i", 0.4736, 0.1836, 0.0092], ["H", "2i", 0.4857, 0.7271, 0.7387], ["Hg", "2i", 0.159, 0.3328, 0.7196], ["Co", "2i", 0.2243, 0.1309, 0.2733], ["Sb", "2i", 0.2982, 0.5736, 0.378], ["Sb", "2i", 0.4287, 0.1719, 0.5326], ["C", "2i", 0.0647, 0.6983, 0.8313], ["C", "2i", 0.0894, 0.3384, 0.0662], ["C", "2i", 0.1434, 0.1186, 0.0469], ["C", "2i", 0.2138, 0.983, 0.113], ["C", "2i", 0.3999, 0.2708, 0.0197], ["C", "2i", 0.4944, 0.3273, 0.0911], ["Se", "2i", 0.1258, 0.342, 0.4959], ["Se", "2i", 0.1644, 0.6145, 0.1924], ["Se", "2i", 0.2542, 0.003, 0.4756], ["Se", "2i", 0.3192, 0.0885, 0.7537], ["Se", "2i", 0.4028, 0.5263, 0.6858]], "relaxed_in": "r²SCAN+rVV10", "starting_structure": "a measured one from the Crystallography Open Database"}, "ground_state": {"method": "r²SCAN+rVV10", "program": "our DFT code", "energy_above_hull_meV_per_atom": 71, "magnetic_order": "antiferromagnetic"}, "notes_on_the_results": {"notes": ["What a shell has below the lowest energy that is counted, as in the 2s bands of N, O and F, is left out, so its count can be short. That limit may run through a band here, so the marks and centres of H 1s may depend on it."]}, "run_times": {"this_property": ["Our DFT code, r²SCAN+rVV10 single point with density of states (74 atoms, 36 k-points, 240-point k-mesh for the density of states, spin-polarised): 39 min on 16 vCPUs (Intel Xeon)."]}}